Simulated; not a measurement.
{"formula": "ZrSe3", "space_group": "P2_1/m", "property": "the gap in a hybrid made for molecules, with unscreened exchange at long range", "method": {"name": "a long-range corrected hybrid, starting from the crystal as relaxed in r²SCAN+rVV10", "program": "dft", "settings": {"hybrid": "LC-wPBE"}, "run_in": "LC-ωPBE", "as_run": ["The DFT code calculated the crystal as relaxed in r²SCAN+rVV10, with no atom moved, in LC-ωPBE, which has no exact exchange at short range and 100% at long range, on PBE."], "in_general": "CAM-B3LYP (Yanai et al., 2004) and LC-ωPBE (Vydrov and Scuseria, 2006) lack a crystal's screening. Spin–orbit coupling and zero-point motion are left out. Allowing for those, in our tests CAM-B3LYP's gaps were 1 to 3 eV too wide in semiconductors and main-group oxides, and LC-ωPBE's 4 to 5, reaching 5 and 7 with partly filled d shells. CAM-B3LYP was within about 1 eV in alkali halides and alkaline-earth fluorides. The DFT code gives the levels and the moments. Our own scripts find the band edges, taking levels between the k-mesh's points from a like hybrid of shorter range."}, "notes": ["The DFT code calculated the crystal as relaxed in r²SCAN+rVV10, with no atom moved, in LC-ωPBE, which has no exact exchange at short range and 100% at long range, on PBE."], "values": {"band_gap_by_LC-ωPBE_in_eV": 5.52}, "structure": {"cell": {"a": 5.438, "b": 3.762, "c": 9.494, "beta": 97.56}, "sites": [["Zr", "2e", 0.2144, 0.25, 0.3435], ["Se", "2e", 0.0446, 0.25, 0.8267], ["Se", "2e", 0.6141, 0.25, 0.8326], ["Se", "2e", 0.737, 0.25, 0.4456]], "relaxed_in": "r²SCAN+rVV10", "starting_structure": "a measured one from the Crystallography Open Database"}, "notes_on_the_results": {"notes": ["Band gap (LC-ωPBE): 5.52 eV, indirect, from a point near k = (0.1, 0, −0.01) to the zone-boundary point k = (0.5, 0, 0). The least direct gap is 5.91 eV, at the zone-boundary point k = (0, 0, 0.5). r²SCAN+rVV10's own gap is 0.61 eV, and its least direct gap is 0.90 eV. Here k is in the reciprocal axes of the conventional cell."]}, "run_times": {"this_calculation": ["LC-ωPBE single point (8 atoms, 80 k-points): 65 s on 16 vCPUs (Intel Xeon).", "The DFT code, double-range-separated hybrid single point with band energies (8 atoms, 80 k-points, bands at 6 k-points): 89 s on 16 vCPUs (AMD EPYC).", "Together these used 41 vCPU-minutes."]}}